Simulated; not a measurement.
{"formula": "PuAm4O10", "space_group": "I4/mmm", "property": "magnetic ground state among collinear orders", "method": {"name": "r²SCAN", "program": "dft", "known_error": "On compounds of Ce, Yb and the actinides in our tests, it told rightly whether a magnet has a net moment or is an antiferromagnet in 29 of 41, and gave moments to 30 of 43 that have no magnetic order."}, "notes": ["The moments are spins alone, and a site's is that within a sphere whose radius is about 0.4 of its atom's shortest bond.", "A label such as Am1 counts that element's sites, in the structure's order.", "The values with spin–orbit coupling rest on a further run, with no atom moved and the spins started along c. All the others leave it out. A small change in an actinide's spin doesn't show that the coupling matters little.", "The polarisation is averaged over about 0.1 eV.", "Nearly all the compounds of Am from which the hull is built are copies of like elements' compounds, so a missing competing phase is likelier than usual.", "A partly filled 5f shell has several states in r²SCAN, and a calculation can end in one that is up to 0.1 eV per atom above the lowest, with another gap and another ranking of the magnetic orders. In our tests against measurement, r²SCAN bound trivalent americium too weakly, by about 0.8 eV for each Am atom, and tetravalent by 0.4. So it can make americium divalent where it really isn't.", "The moments on plutonium and americium are the spins alone, without the orbital moment, which opposes the spin and is usually as large or larger. The real moments on plutonium and americium, and their order, may be quite different, or they may vanish.", "The fillings of the 5f orbitals in these states weren't compared, so some of the difference between them may not be a coupling of the spins.", "r²SCAN can give a metal moments that are too large, or that the real one lacks, and can choose the wrong order."], "caution": "Some of these results are doubtful; see the notes after them.", "structure": {"cell": {"a": 3.804, "c": 26.937}, "sites": [["Pu", "2a", 0, 0, 0], ["Am", "4e", 0, 0, 0.2001], ["Am", "4e", 0, 0, 0.3997], ["O", "4d", 0, 0.5, 0.25], ["O", "8g", 0, 0.5, 0.0487], ["O", "8g", 0, 0.5, 0.1501]], "relaxed_in": "r²SCAN", "starting_structure": "a guess, made by putting other elements into another crystal's structure, with its cell estimated from like compounds, by learned potentials and a fit to DFT's volumes"}, "values": {"magnetic_order": "ferromagnetic", "kind_of_order_is_decided_in_this_method": true, "net_moment_μB_per_formula_unit": 24.0, "magnetisation_T": 1.43, "site_moments_μB": {"Pu": 3.52, "Am1": 4.88, "Am2": 4.93, "O1": -0.19, "O2": -0.12, "O3": -0.17}, "spin_polarisation_at_fermi_level_percent": 100, "whole_band_gap_of_the_insulating_spin_eV": 3.49, "with_spin_orbit": {"sizes_of_spin_moments_μB": {"Pu": 3.35, "Am": 4.68, "O": 0.12}, "net_spin_moment_μB_per_formula_unit": 23.21}, "without_it_on_the_same_k_points": {"sizes_of_spin_moments_μB": {"Pu": 3.52, "Am": 4.9, "O": 0.16}, "net_spin_moment_μB_per_formula_unit": 24.0}, "list_of_orders": [{"order": "parallel spins", "energy_meV_per_magnetic_atom": 0}, {"order": "Am opposed to Pu (spins opposed in none of the Am1–Am2 pairs at 3.80 Å, none of the Am1–Am1 pairs at 3.80 Å and all of the Am2–Pu pairs at 3.81 Å)", "energy_meV_per_magnetic_atom": 38}, {"order": "spins opposed in all of the Am1–Am2 pairs at 3.80 Å, none of the Am1–Am1 pairs at 3.80 Å and none of the Am2–Pu pairs at 3.81 Å", "energy_meV_per_magnetic_atom": 60}]}, "ground_state": {"method": "r²SCAN", "program": "dft", "energy_above_hull_meV_per_atom": 1}, "notes_on_the_results": {"notes": ["By their coarse meshes of k-points, the list's energies can be several meV off.", "This is the lowest state found from 30 collinear starts. The list's distances and energies, per Pu or Am atom, are from rougher runs with fewer k-points, on one structure close to the final one. With the two compared states relaxed and with the full k-points, the best other state lies 38 meV per Pu or Am atom higher. The list leaves out further states, from +60 up.", "Parallel spins gain 13.8 meV per Pu or Am atom on leaving the crystal's symmetry, under which the electrons share a degenerate level's orbitals equally. That comes from filling some of those orbitals rather than others, together with the distortion, and mostly from the filling if the atoms hardly move.", "Spin–orbit coupling, which the search of orders leaves out, splits an f shell's levels by itself, so the real crystal may gain nothing by distorting.", "It is a half-metal, with its gap in the minority spin. r²SCAN puts the filled 5f levels of plutonium and americium too high and the empty ones too low, which can close a gap, and then makes its magnetic order and spin polarisation unreliable. Such salts are usually insulators, so the real crystal may well have a gap.", "Spin–orbit coupling takes the ground state's density of states at the Fermi level from 0.62 to 0.76 per eV per atom."]}}